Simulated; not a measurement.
{"material": "amorphous SiO₂/largely crystalline HfO₂ with an oxide layer of 75% Ga and 25% Mo", "family": "dipole layers between amorphous silica and largely crystalline hafnia", "design": {"dopant": "Mo", "codopant": "Ga", "share": 75}, "added_cations_1e14_per_cm2": {"Ga": 5.44, "Mo": 1.81}, "method": "Learned potentials made this structure. NEP89 quenched the two films, and PET-MAD relaxed them, and then, with every mass set to 25 u, melted the middle of the stack at 5000 K, held it at 3200 K for 4.5 ps, cooled it to 1400 K in 9 ps and then to 100 K, and relaxed it. r²SCAN at 500 eV (PAW, Γ point, dipole correction) then relaxed it for up to 12 steps, towards 0.12 eV/Å. Atoms tagged 0 stayed where the potentials put them, and those tagged 2 moved as one body. The undoped stacks' and crystalline oxides' values were calculated beforehand in the DFT code, with the same PAW files. A threshold shift is the vacuum step of a blank, which is the same stack with a layer of HfO₂, less this stack's.", "check_against_measurements": "This method missed its check: for six elements, differences between mean shifts were 0.32 V off, where 0.25 was allowed and predicting no change gives 0.44. That supports a large change's direction, and not its size. The other quantities are unchecked. No measured shift was compared for Ga. No measured shift was compared for Mo.", "limits": "There is no silicon channel, gate metal or fixed charge, and the layer was put at the interface by hand. The potentials have no explicit long-range electrostatics. PET-MAD's energies favour large dipoles more than r²SCAN's do, so it probably exaggerates differences between layers. The slab's free faces can set its gap. The melt's height is fixed by an assumed volume for each oxide, which the added thickness mostly repeats.", "note": "This is one small glass. Its step scatters from glass to glass by 0.6 to 1.2 V, depending on the layer, so only the mean of many is a prediction. A state's shares are as the DFT code divides it among the atoms, and another division would give other shares.", "zero_of_the_shifts": "The blank only adds HfO₂ to HfO₂, which should shift nothing, yet its vacuum step lies 0.26 ± 0.05 V from that of the stack with no layer, for an unknown cause. So the zero of these shifts is unsure by about that much, and those from the blank were mostly more negative than the measured ones.", "threshold_shift_of_all_cells_V": {"mean": 0.204, "standard_error": 0.068, "cells": 126, "mean_from_the_stack_with_no_layer": 0.467}, "r2SCAN": {"vacuum_step_hafnia_less_silica_eV": -1.491, "slab_gap_eV": 3.109, "highest_filled_state_shares": {"Si": 0.0, "O": 0.95, "Hf": 0.01, "Ga": 0.04, "Mo": 0.0}, "lowest_empty_state_shares": {"Si": 0.0, "O": 0.41, "Hf": 0.03, "Ga": 0.02, "Mo": 0.54}, "threshold_shift_V": -0.115, "largest_force_left_eV_per_angstrom": 0.078, "dopants": {"Ga": {"effective_coordination_number": 3.72, "oxygen_bond_angstrom": 1.831, "share_of_its_oxygens_on_Si": 0.48, "share_of_its_oxygens_on_Hf": 0.48}, "Mo": {"effective_coordination_number": 4.11, "oxygen_bond_angstrom": 1.811, "share_of_its_oxygens_on_Si": 0.2, "share_of_its_oxygens_on_Hf": 0.5}}, "Si_O_Si_bridges": 39, "oxygens_on_one_Si": 17, "O_O_bonds": 0}, "structure_from_the_learned_potentials": {"cell_angstrom": [10.5, 10.5, 29.0], "elements": "Si Si O O Si O O Si O Si Si Si O O O O Si Si O O O O Si O O O O O Si O Si O O O O O Si O Si O Si O O O O O O O O O Si O Si Si Si Si O Si O O O O O Si Si O O O O O O Si O Hf O Hf O O O O O O O O O Hf O Hf Hf O O O O O O Hf Hf O Hf Hf O O O O O O Hf Hf O Hf Hf Hf O O Hf O Hf O O Hf O Hf O O Hf Hf O Hf O O O O O O Hf O O O O Hf O Hf O O Ga O O O O Ga O O O Ga O O Ga O Ga O Mo O Mo O Ga O O", "tags": "01100001000110100010110101011010010101101011100000010111000111101101010122212111112121121221121211112112222111212221222222221211222111221122111111111111111111111111111", "positions_angstrom": [[4.136, 7.156, 6.223], [5.985, 3.605, 11.731], [7.432, 3.451, 11.056], [8.192, 3.64, 8.541], [0.783, 10.255, 5.874], [3.46, 0.611, 8.907], [5.888, 6.121, 8.441], [4.54, 6.44, 11.728], [10.328, 5.417, 7.819], [1.398, 2.364, 6.368], [1.23, 7.497, 5.794], [6.806, 8.37, 12.382], [8.715, 9.968, 15.706], [1.045, 3.868, 5.944], [2.514, 2.776, 9.897], [9.166, 0.664, 8.74], [3.33, 0.616, 7.299], [4.938, 7.411, 8.838], [5.422, 7.446, 12.912], [4.761, 0.127, 6.76], [7.022, 6.669, 16.808], [7.949, 8.367, 13.567], [5.347, 4.935, 7.419], [3.227, 0.726, 11.53], [4.253, 4.158, 8.328], [6.124, 9.798, 12.061], [7.31, 9.97, 6.976], [1.265, 6.473, 9.852], [8.943, 7.021, 10.673], [4.71, 5.647, 6.103], [8.644, 3.864, 10.075], [0.608, 2.029, 7.749], [0.932, 1.259, 5.239], [1.0, 0.745, 10.023], [3.703, 7.352, 7.781], [3.366, 5.126, 10.496], [5.804, 9.42, 7.044], [3.847, 6.975, 15.144], [0.509, 6.859, 15.351], [8.168, 1.87, 6.594], [10.409, 1.613, 9.174], [9.794, 10.191, 6.471], [5.849, 2.791, 13.104], [5.833, 8.726, 15.166], [2.977, 6.701, 12.182], [0.265, 6.257, 5.35], [1.03, 7.616, 7.423], [5.348, 8.243, 5.976], [2.071, 10.156, 6.893], [5.714, 8.797, 8.548], [7.937, 3.423, 6.967], [9.93, 2.852, 10.116], [8.584, 0.428, 7.218], [2.564, 1.161, 10.142], [3.795, 3.73, 9.79], [1.999, 5.825, 11.144], [6.418, 3.913, 6.791], [10.377, 4.962, 6.257], [2.784, 7.264, 5.366], [4.686, 7.4, 10.422], [9.991, 7.561, 11.757], [8.955, 5.398, 10.51], [9.33, 6.769, 15.586], [0.256, 6.779, 8.588], [4.567, 8.134, 14.373], [7.46, 7.618, 11.096], [2.973, 2.084, 6.67], [9.448, 7.528, 9.194], [0.846, 8.879, 5.023], [1.144, 4.792, 11.994], [8.918, 4.305, 6.012], [8.364, 0.863, 16.436], [3.568, 0.321, 23.913], [10.188, 7.318, 22.449], [6.054, 2.069, 22.149], [8.626, 5.679, 19.911], [6.052, 5.568, 22.156], [2.312, 7.083, 19.649], [10.065, 10.483, 13.113], [0.816, 0.497, 16.55], [0.611, 8.083, 14.334], [7.074, 2.405, 19.043], [0.803, 9.067, 22.157], [9.672, 6.007, 18.212], [0.8, 5.57, 22.162], [0.669, 7.52, 18.59], [5.197, 4.088, 16.0], [2.275, 2.07, 23.541], [6.043, 0.411, 18.514], [8.817, 3.818, 23.918], [8.777, 2.074, 21.953], [7.251, 9.018, 17.879], [9.934, 0.199, 20.345], [3.53, 2.076, 21.957], [3.687, 9.278, 13.682], [10.188, 3.819, 22.446], [3.457, 2.293, 19.815], [3.431, 4.274, 14.138], [3.463, 5.194, 16.083], [8.877, 1.97, 19.789], [6.053, 9.068, 22.154], [7.448, 7.481, 19.973], [9.465, 3.861, 20.29], [3.529, 9.067, 21.96], [3.566, 3.818, 23.915], [8.775, 5.568, 21.961], [2.274, 5.568, 23.546], [3.506, 8.955, 19.837], [9.987, 9.11, 18.219], [8.603, 9.144, 19.747], [2.274, 9.067, 23.544], [7.635, 8.349, 15.806], [8.817, 0.321, 23.908], [8.815, 7.319, 23.919], [7.523, 9.067, 23.542], [9.979, 7.35, 20.332], [10.191, 0.319, 22.44], [6.375, 3.817, 23.967], [3.525, 5.568, 21.959], [7.525, 2.07, 23.538], [3.565, 7.318, 23.914], [4.941, 0.319, 22.443], [6.378, 0.321, 23.967], [1.125, 3.817, 23.973], [3.5, 5.428, 19.828], [7.523, 5.567, 23.544], [4.792, 3.816, 20.299], [6.219, 3.779, 17.83], [1.128, 0.32, 23.967], [1.125, 7.321, 23.977], [6.375, 7.319, 23.97], [6.788, 1.052, 16.714], [7.33, 0.154, 20.007], [4.0, 1.493, 15.25], [4.937, 3.818, 22.442], [8.777, 9.065, 21.959], [4.427, 5.719, 17.991], [4.479, 0.344, 20.24], [0.803, 2.07, 22.154], [4.938, 7.316, 22.443], [2.523, 3.663, 16.814], [6.054, 7.306, 18.531], [4.744, 2.169, 18.133], [2.294, 3.896, 19.748], [4.411, 10.27, 12.402], [0.37, 2.029, 18.961], [9.064, 0.932, 17.901], [9.051, 1.928, 15.376], [6.862, 5.287, 19.031], [9.858, 8.641, 13.189], [5.541, 5.183, 11.908], [1.144, 5.425, 14.937], [4.754, 7.28, 20.285], [4.741, 2.969, 14.525], [4.822, 9.071, 18.359], [1.078, 2.485, 13.913], [8.574, 5.552, 16.774], [1.722, 9.418, 19.025], [1.672, 4.241, 13.639], [2.552, 1.122, 18.31], [10.0, 1.639, 13.825], [1.307, 7.105, 16.753], [0.628, 0.408, 18.24], [7.927, 3.911, 16.848], [3.233, 1.991, 16.791], [4.968, 3.009, 10.607], [9.139, 2.564, 12.747]]}, "structure_after_r2SCAN": {"cell_angstrom": [10.5, 10.5, 29.0], "elements": "Si Si O O Si O O Si O Si Si Si O O O O Si Si O O O O Si O O O O O Si O Si O O O O O Si O Si O Si O O O O O O O O O Si O Si Si Si Si O Si O O O O O Si Si O O O O O O Si O Hf O Hf O O O O O O O O O Hf O Hf Hf O O O O O O Hf Hf O Hf Hf O O O O O O Hf Hf O Hf Hf Hf O O Hf O Hf O O Hf O Hf O O Hf Hf O Hf O O O O O O Hf O O O O Hf O Hf O O Ga O O O O Ga O O O Ga O O Ga O Ga O Mo O Mo O Ga O O", "tags": "01100001000110100010110101011010010101101011100000010111000111101101010122212111112121121221121211112112222111212221222222221211222111221122111111111111111111111111111", "positions_angstrom": [[4.136, 7.156, 6.223], [5.973, 3.573, 11.706], [7.421, 3.437, 11.037], [8.192, 3.64, 8.541], [0.783, 10.255, 5.874], [3.46, 0.611, 8.907], [5.888, 6.121, 8.441], [4.488, 6.378, 11.692], [10.328, 5.417, 7.819], [1.398, 2.364, 6.368], [1.23, 7.497, 5.794], [6.74, 8.318, 12.352], [8.589, 9.857, 15.633], [1.045, 3.868, 5.944], [2.501, 2.765, 9.891], [9.166, 0.664, 8.74], [3.33, 0.616, 7.299], [4.938, 7.411, 8.838], [5.364, 7.39, 12.884], [4.761, 0.127, 6.76], [6.914, 6.519, 16.726], [7.879, 8.279, 13.54], [5.347, 4.935, 7.419], [3.22, 0.723, 11.533], [4.253, 4.158, 8.328], [6.06, 9.756, 12.081], [7.31, 9.97, 6.976], [1.267, 6.47, 9.84], [8.908, 7.008, 10.651], [4.71, 5.647, 6.103], [8.642, 3.85, 10.073], [0.608, 2.029, 7.749], [0.932, 1.259, 5.239], [0.997, 0.728, 10.017], [3.703, 7.352, 7.781], [3.36, 5.1, 10.511], [5.804, 9.42, 7.044], [3.773, 6.869, 15.087], [0.419, 6.745, 15.293], [8.168, 1.87, 6.594], [10.413, 1.607, 9.172], [9.794, 10.191, 6.471], [5.826, 2.739, 13.065], [5.749, 8.625, 15.149], [2.931, 6.663, 12.17], [0.265, 6.257, 5.35], [1.03, 7.616, 7.423], [5.348, 8.243, 5.976], [2.071, 10.156, 6.893], [5.714, 8.797, 8.548], [7.937, 3.423, 6.967], [9.934, 2.848, 10.111], [8.584, 0.428, 7.218], [2.56, 1.15, 10.142], [3.786, 3.711, 9.78], [1.965, 5.793, 11.131], [6.418, 3.913, 6.791], [10.377, 4.962, 6.257], [2.784, 7.264, 5.366], [4.653, 7.374, 10.412], [9.948, 7.534, 11.745], [8.939, 5.387, 10.496], [9.244, 6.605, 15.498], [0.256, 6.779, 8.588], [4.492, 8.041, 14.334], [7.416, 7.595, 11.059], [2.973, 2.084, 6.67], [9.439, 7.521, 9.182], [0.846, 8.879, 5.023], [1.081, 4.745, 11.929], [8.918, 4.305, 6.012], [8.223, 0.752, 16.343], [3.375, 0.137, 23.809], [9.995, 7.135, 22.345], [5.861, 1.886, 22.045], [8.466, 5.507, 19.805], [5.859, 5.385, 22.052], [2.157, 6.919, 19.552], [9.987, 10.425, 13.071], [0.652, 0.31, 16.45], [0.519, 8.021, 14.344], [6.914, 2.229, 18.958], [0.61, 8.884, 22.053], [9.521, 5.854, 18.114], [0.607, 5.386, 22.058], [0.51, 7.368, 18.52], [5.072, 3.969, 15.929], [2.082, 1.886, 23.437], [5.886, 0.252, 18.422], [8.624, 3.634, 23.814], [8.584, 1.891, 21.85], [7.102, 8.877, 17.804], [9.765, 0.015, 20.237], [3.337, 1.892, 21.853], [3.607, 9.194, 13.664], [9.995, 3.635, 22.342], [3.256, 2.12, 19.693], [3.367, 4.19, 14.017], [3.324, 5.081, 15.986], [8.726, 1.805, 19.693], [5.86, 8.884, 22.05], [7.286, 7.307, 19.872], [9.3, 3.689, 20.187], [3.336, 8.883, 21.856], [3.373, 3.635, 23.812], [8.582, 5.384, 21.857], [2.081, 5.384, 23.442], [3.348, 8.78, 19.731], [9.819, 8.95, 18.11], [8.422, 8.976, 19.65], [2.081, 8.884, 23.44], [7.551, 8.213, 15.749], [8.624, 0.138, 23.804], [8.622, 7.135, 23.815], [7.33, 8.884, 23.438], [9.808, 7.177, 20.233], [9.998, 0.136, 22.337], [6.182, 3.634, 23.863], [3.332, 5.384, 21.855], [7.332, 1.886, 23.434], [3.372, 7.134, 23.81], [4.748, 0.136, 22.339], [6.185, 0.137, 23.863], [0.932, 3.634, 23.869], [3.339, 5.257, 19.726], [7.33, 5.384, 23.44], [4.612, 3.627, 20.182], [6.059, 3.616, 17.761], [0.935, 0.136, 23.863], [0.932, 7.137, 23.873], [6.182, 7.136, 23.866], [6.648, 0.919, 16.631], [7.165, -0.008, 19.912], [3.872, 1.388, 15.093], [4.744, 3.635, 22.338], [8.584, 8.881, 21.855], [4.273, 5.573, 17.895], [4.303, 0.173, 20.13], [0.61, 1.887, 22.05], [4.745, 7.133, 22.339], [2.386, 3.527, 16.677], [5.899, 7.137, 18.433], [4.575, 2.01, 18.022], [2.129, 3.739, 19.629], [4.358, 10.253, 12.457], [0.266, 1.835, 18.931], [8.945, 0.822, 17.801], [8.91, 1.828, 15.298], [6.689, 5.122, 18.959], [9.785, 8.588, 13.186], [5.529, 5.15, 11.889], [1.102, 5.342, 14.846], [4.596, 7.101, 20.185], [4.657, 2.88, 14.44], [4.659, 8.888, 18.258], [0.994, 2.411, 13.9], [8.446, 5.386, 16.661], [1.557, 9.268, 18.949], [1.601, 4.141, 13.553], [2.401, 0.95, 18.144], [9.914, 1.575, 13.779], [1.204, 6.95, 16.709], [0.465, 0.234, 18.139], [7.779, 3.759, 16.805], [3.095, 1.854, 16.652], [4.964, 2.982, 10.575], [9.086, 2.517, 12.689]]}, "run_times": ["melt and quench of 2 cells with the learned potential PET-MAD, 64 runs (167 atoms): 2,276 to 6,122 s each on 4 vCPUs (AMD EPYC, Intel Xeon).", "r²SCAN relaxation, 128 runs (167 atoms): 87 to 890 s each on 16 vCPUs (AMD EPYC, Intel Xeon).", "HSE06 single point, 4 runs (167 atoms): 673 to 1,024 s each on 16 vCPUs (AMD EPYC, Intel Xeon)."]}